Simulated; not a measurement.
{"material": "amorphous SiO₂/largely crystalline HfO₂ with an oxide layer of 75% Cs and 25% Mg", "family": "dipole layers between amorphous silica and largely crystalline hafnia", "design": {"dopant": "Cs", "codopant": "Mg", "share": 25}, "added_cations_1e14_per_cm2": {"Cs": 5.44, "Mg": 1.81}, "method": "Learned potentials made this structure. NEP89 quenched the two films, and PET-MAD relaxed them, and then, with every mass set to 25 u, melted the middle of the stack at 5000 K, held it at 3200 K for 4.5 ps, cooled it to 1400 K in 9 ps and then to 100 K, and relaxed it. r²SCAN at 500 eV (PAW, Γ point, dipole correction) then relaxed it for up to 12 steps, towards 0.12 eV/Å. Atoms tagged 0 stayed where the potentials put them, and those tagged 2 moved as one body. The undoped stacks' and crystalline oxides' values were calculated beforehand in the DFT code, with the same PAW files. A threshold shift is the vacuum step of a blank, which is the same stack with a layer of HfO₂, less this stack's.", "check_against_measurements": "This method missed its check: for six elements, differences between mean shifts were 0.32 V off, where 0.25 was allowed and predicting no change gives 0.44. That supports a large change's direction, and not its size. The other quantities are unchecked. No measured shift was compared for Cs.", "limits": "There is no silicon channel, gate metal or fixed charge, and the layer was put at the interface by hand. The potentials have no explicit long-range electrostatics. PET-MAD's energies favour large dipoles more than r²SCAN's do, so it probably exaggerates differences between layers. The slab's free faces can set its gap. The melt's height is fixed by an assumed volume for each oxide, which the added thickness mostly repeats.", "note": "This is one small glass. Its step scatters from glass to glass by 0.6 to 1.2 V, depending on the layer, so only the mean of many is a prediction. A state's shares are as the DFT code divides it among the atoms, and another division would give other shares.", "zero_of_the_shifts": "The blank only adds HfO₂ to HfO₂, which should shift nothing, yet its vacuum step lies 0.26 ± 0.05 V from that of the stack with no layer, for an unknown cause. So the zero of these shifts is unsure by about that much, and those from the blank were mostly more negative than the measured ones.", "threshold_shift_of_all_cells_V": {"mean": -1.752, "standard_error": 0.116, "cells": 122, "mean_from_the_stack_with_no_layer": -1.481}, "r2SCAN": {"vacuum_step_hafnia_less_silica_eV": 0.915, "slab_gap_eV": 2.927, "highest_filled_state_shares": {"Si": 0.0, "O": 0.95, "Hf": 0.05, "Mg": 0.0, "Cs": 0.0}, "lowest_empty_state_shares": {"Si": 0.25, "O": 0.63, "Hf": 0.0, "Mg": 0.02, "Cs": 0.1}, "threshold_shift_V": -2.441, "largest_force_left_eV_per_angstrom": 0.357, "dopants": {"Cs": {"effective_coordination_number": 5.73, "oxygen_bond_angstrom": 3.092, "share_of_its_oxygens_on_Si": 0.48, "share_of_its_oxygens_on_Hf": 0.59}, "Mg": {"effective_coordination_number": 4.06, "oxygen_bond_angstrom": 2.019, "share_of_its_oxygens_on_Si": 0.57, "share_of_its_oxygens_on_Hf": 0.43}}, "Si_O_Si_bridges": 45, "oxygens_on_one_Si": 6, "O_O_bonds": 0}, "structure_from_the_learned_potentials": {"cell_angstrom": [10.5, 10.5, 30.0], "elements": "Si Si O O Si O Si O Si Si O O O O O O Si O O Si O O Si O O O O O Si O O O O Si O O Si Si O O Si O Si Si O O Si Si O O O O O O Si O O O O O O O Si O O Si O Si Si O O Si O O O Hf Hf O Hf Hf O Hf Hf O O O O O O Hf O O O O O O O O O Hf Hf O O O Hf Hf O O O Hf O O O O Hf O Hf O O Hf Hf O Hf Hf Hf Hf O O O O O Hf O Hf O O O O O Hf O O O Hf Mg Cs Cs Cs O Cs O Cs O O Cs Mg O", "tags": "1010111100011110001000011011000000011001111000111010100111000110000100011122122211121221221112212221211211121222212111221211212111222211212111221111111111111", "positions_angstrom": [[0.792, 4.654, 11.706], [3.743, 7.962, 6.206], [9.513, 7.948, 13.568], [6.683, 7.696, 8.101], [9.25, 7.083, 12.293], [1.19, 7.73, 9.597], [6.831, 9.811, 11.259], [2.719, 5.619, 9.229], [7.82, 4.75, 7.259], [2.595, 2.684, 7.535], [5.491, 1.182, 6.372], [2.071, 3.768, 14.779], [4.946, 6.083, 12.543], [3.306, 1.468, 14.606], [6.802, 9.543, 9.642], [7.615, 5.301, 8.777], [2.109, 6.927, 8.515], [10.08, 1.79, 8.372], [6.119, 6.783, 10.456], [6.416, 6.373, 8.985], [4.412, 10.348, 8.334], [3.906, 3.559, 7.855], [4.159, 0.345, 6.798], [8.211, 0.088, 11.642], [6.334, 8.582, 12.245], [9.396, 4.462, 7.096], [4.15, 3.583, 13.048], [5.482, 0.339, 11.053], [6.806, 7.455, 6.489], [1.114, 6.364, 7.383], [6.284, 1.548, 8.869], [2.072, 2.208, 8.972], [2.573, 7.153, 5.354], [4.028, 4.717, 8.976], [5.128, 5.672, 8.323], [0.558, 3.936, 10.219], [10.157, 8.343, 9.602], [6.64, 1.864, 7.303], [7.368, 5.939, 6.234], [2.358, 5.14, 11.916], [0.503, 3.307, 14.474], [10.314, 5.914, 11.882], [9.882, 0.171, 11.294], [9.496, 8.738, 6.561], [3.752, 9.564, 5.906], [1.523, 3.654, 6.862], [3.531, 3.046, 14.522], [0.526, 2.403, 9.58], [4.468, 4.303, 10.518], [0.493, 5.216, 5.166], [7.701, 6.341, 12.488], [6.892, 3.44, 7.026], [0.3, 3.668, 12.873], [9.544, 8.254, 8.122], [1.056, 6.641, 5.791], [9.153, 7.795, 10.774], [10.268, 9.913, 9.918], [10.334, 1.685, 10.873], [3.296, 7.754, 7.77], [2.926, 1.389, 6.645], [8.011, 1.134, 6.906], [0.207, 10.192, 12.524], [3.949, 4.801, 12.018], [10.473, 7.84, 5.609], [5.292, 7.533, 5.873], [9.605, 1.288, 6.878], [10.063, 10.273, 6.496], [5.627, 0.165, 9.384], [0.107, 3.94, 6.158], [7.954, 8.522, 6.019], [10.096, 2.412, 5.769], [6.27, 6.932, 12.024], [0.558, 0.155, 19.052], [10.078, 4.121, 15.511], [1.98, 3.988, 23.017], [8.699, 0.487, 24.399], [4.664, 4.257, 20.737], [4.698, 7.493, 22.824], [3.452, 0.489, 24.408], [6.113, 2.239, 23.298], [3.085, 0.796, 20.124], [9.557, 0.386, 17.542], [3.912, 3.82, 17.556], [9.95, 3.991, 22.813], [8.432, 1.916, 16.824], [9.949, 0.49, 22.817], [4.748, 2.242, 24.775], [8.494, 0.606, 19.413], [4.698, 0.493, 22.821], [0.866, 5.739, 23.299], [3.009, 3.526, 19.544], [5.462, 4.322, 18.746], [6.063, 9.474, 21.132], [9.947, 7.49, 22.814], [1.979, 7.491, 23.018], [0.408, 2.1, 17.485], [9.997, 2.242, 24.773], [7.557, 9.24, 24.822], [7.556, 5.735, 24.828], [7.21, 9.307, 19.219], [6.113, 9.239, 23.301], [5.682, 0.071, 18.83], [8.182, 5.231, 17.417], [2.306, 2.24, 24.834], [9.931, 0.174, 20.695], [4.98, 0.623, 20.609], [0.685, 5.593, 21.212], [2.307, 9.24, 24.833], [8.808, 8.862, 20.461], [3.451, 7.489, 24.41], [7.228, 0.489, 23.007], [4.698, 3.997, 22.823], [1.978, 0.489, 23.02], [2.982, 2.012, 17.454], [0.866, 2.239, 23.302], [5.683, 2.385, 21.137], [7.21, 5.51, 19.193], [3.376, 5.763, 20.684], [9.998, 9.236, 24.773], [8.702, 7.486, 24.4], [9.753, 4.066, 20.668], [7.555, 2.237, 24.822], [9.331, 3.56, 17.399], [1.738, 1.908, 19.143], [0.865, 9.238, 23.302], [10.19, 7.448, 20.681], [7.229, 3.989, 23.008], [2.824, 5.427, 17.604], [0.391, 4.127, 18.981], [4.551, 3.636, 15.642], [7.225, 7.487, 23.015], [3.451, 3.989, 24.409], [9.997, 5.737, 24.77], [8.701, 3.987, 24.398], [6.167, 5.475, 21.082], [0.736, 9.163, 21.252], [4.748, 5.74, 24.785], [8.348, 3.575, 19.407], [2.305, 5.74, 24.829], [1.904, 5.468, 19.418], [6.678, 7.395, 18.784], [0.869, 7.162, 19.106], [4.75, 9.242, 24.779], [6.111, 5.737, 23.306], [10.302, 10.32, 14.351], [7.582, 3.31, 11.376], [3.036, 9.964, 12.552], [0.509, 7.032, 16.162], [8.151, 9.443, 17.38], [3.559, 8.363, 19.631], [0.376, 10.11, 16.149], [5.891, 0.829, 16.144], [0.374, 1.719, 14.576], [8.808, 5.935, 20.4], [7.012, 7.145, 15.761], [1.689, 1.271, 16.057], [0.362, 2.186, 20.956]]}, "structure_after_r2SCAN": {"cell_angstrom": [10.5, 10.5, 30.0], "elements": "Si Si O O Si O Si O Si Si O O O O O O Si O O Si O O Si O O O O O Si O O O O Si O O Si Si O O Si O Si Si O O Si Si O O O O O O Si O O O O O O O Si O O Si O Si Si O O Si O O O Hf Hf O Hf Hf O Hf Hf O O O O O O Hf O O O O O O O O O Hf Hf O O O Hf Hf O O O Hf O O O O Hf O Hf O O Hf Hf O Hf Hf Hf Hf O O O O O Hf O Hf O O O O O Hf O O O Hf Mg Cs Cs Cs O Cs O Cs O O Cs Mg O", "tags": "1010111100011110001000011011000000011001111000111010100111000110000100011122122211121221221112212221211211121222212111221211212111222211212111221111111111111", "positions_angstrom": [[0.952, 4.449, 11.82], [3.743, 7.962, 6.206], [9.655, 7.795, 13.554], [6.683, 7.696, 8.101], [9.374, 6.894, 12.29], [1.234, 7.814, 9.559], [6.804, 9.782, 11.287], [2.718, 5.628, 9.238], [7.82, 4.75, 7.259], [2.595, 2.684, 7.535], [5.491, 1.182, 6.372], [2.575, 3.134, 14.718], [5.073, 5.932, 12.552], [3.818, 0.892, 14.17], [6.835, 9.558, 9.654], [7.615, 5.301, 8.777], [2.109, 6.927, 8.515], [10.08, 1.79, 8.372], [6.119, 6.807, 10.453], [6.416, 6.373, 8.985], [4.412, 10.348, 8.334], [3.906, 3.559, 7.855], [4.159, 0.345, 6.798], [8.178, 0.046, 11.726], [6.386, 8.504, 12.26], [9.396, 4.462, 7.096], [4.465, 3.342, 12.924], [5.428, 0.257, 11.057], [6.806, 7.455, 6.489], [1.114, 6.364, 7.383], [6.284, 1.548, 8.869], [2.072, 2.208, 8.972], [2.573, 7.153, 5.354], [4.028, 4.717, 8.976], [5.128, 5.672, 8.323], [0.641, 3.867, 10.301], [10.161, 8.32, 9.599], [6.64, 1.864, 7.303], [7.368, 5.939, 6.234], [2.515, 4.977, 12.024], [1.026, 2.673, 14.385], [10.438, 5.672, 12.115], [9.82, 0.118, 11.265], [9.496, 8.738, 6.561], [3.752, 9.564, 5.906], [1.523, 3.654, 6.862], [4.02, 2.466, 14.286], [0.526, 2.365, 9.613], [4.497, 4.253, 10.466], [0.493, 5.216, 5.166], [7.8, 6.257, 12.459], [6.892, 3.44, 7.026], [0.661, 3.326, 12.918], [9.544, 8.254, 8.122], [1.056, 6.641, 5.791], [9.328, 7.562, 10.765], [10.026, 9.891, 9.839], [10.352, 1.608, 10.881], [3.296, 7.754, 7.77], [2.926, 1.389, 6.645], [8.011, 1.134, 6.906], [0.232, 9.931, 12.312], [4.115, 4.621, 12.022], [10.473, 7.84, 5.609], [5.292, 7.533, 5.873], [9.605, 1.288, 6.878], [10.063, 10.273, 6.496], [5.639, 0.17, 9.399], [0.107, 3.94, 6.158], [7.954, 8.522, 6.019], [10.096, 2.412, 5.769], [6.354, 6.839, 12.021], [1.222, -0.908, 18.784], [10.591, 3.35, 15.506], [2.694, 2.867, 22.828], [9.414, -0.634, 24.21], [5.313, 3.136, 20.56], [5.413, 6.372, 22.634], [4.167, -0.632, 24.219], [6.828, 1.118, 23.109], [3.75, -0.218, 19.889], [10.158, -0.606, 17.342], [4.538, 2.827, 17.368], [10.665, 2.87, 22.624], [8.999, 0.931, 16.561], [10.664, -0.631, 22.627], [5.463, 1.121, 24.586], [9.182, -0.435, 19.244], [5.413, -0.628, 22.632], [1.581, 4.618, 23.109], [3.656, 2.461, 19.308], [6.092, 3.276, 18.555], [6.776, 8.405, 20.93], [10.662, 6.369, 22.624], [2.694, 6.37, 22.829], [0.969, 1.118, 17.303], [10.712, 1.121, 24.584], [8.272, 8.119, 24.633], [8.271, 4.614, 24.638], [7.882, 8.274, 19.083], [6.828, 8.118, 23.111], [6.327, -0.995, 18.641], [8.622, 4.138, 17.191], [3.021, 1.118, 24.645], [10.662, -0.911, 20.489], [5.628, -0.46, 20.425], [1.339, 4.492, 21.028], [3.022, 8.119, 24.644], [9.506, 7.8, 20.26], [4.166, 6.368, 24.221], [7.943, -0.632, 22.818], [5.413, 2.876, 22.634], [2.693, -0.632, 22.831], [3.567, 1.035, 17.146], [1.58, 1.118, 23.113], [6.358, 1.276, 20.93], [7.817, 4.48, 19.039], [4.009, 4.62, 20.557], [10.712, 8.114, 24.584], [9.417, 6.364, 24.21], [10.407, 2.991, 20.514], [8.27, 1.116, 24.632], [9.888, 2.55, 17.328], [2.387, 0.851, 18.901], [1.58, 8.117, 23.112], [10.842, 6.362, 20.515], [7.944, 2.868, 22.819], [3.469, 4.424, 17.44], [1.016, 3.082, 18.818], [5.151, 2.844, 15.41], [7.94, 6.366, 22.826], [4.166, 2.868, 24.22], [10.712, 4.615, 24.581], [9.416, 2.865, 24.208], [6.813, 4.361, 20.893], [1.433, 8.064, 21.048], [5.463, 4.619, 24.596], [8.976, 2.517, 19.242], [3.02, 4.619, 24.64], [2.548, 4.391, 19.257], [7.341, 6.368, 18.628], [1.532, 6.086, 18.938], [5.465, 8.121, 24.59], [6.826, 4.616, 23.117], [10.504, 9.583, 14.15], [7.977, 2.874, 13.934], [3.031, 9.464, 12.273], [1.176, 6.228, 16.052], [8.799, 8.426, 17.194], [4.207, 7.256, 19.878], [0.919, 9.302, 15.803], [6.33, -0.249, 15.997], [0.887, 1.085, 14.335], [9.466, 4.858, 20.192], [7.606, 6.378, 15.725], [2.174, 0.472, 15.756], [1.049, 1.096, 20.724]]}, "run_times": ["melt and quench of 2 cells with the learned potential PET-MAD, 64 runs (157 atoms): 2,923 to 5,324 s each on 4 vCPUs (AMD EPYC, Intel Xeon).", "r²SCAN relaxation, 126 runs (157 atoms): 111 to 1,093 s each on 16 vCPUs (AMD EPYC, Intel Xeon).", "HSE06 single point, 4 runs (157 atoms): 379 to 848 s each on 16 vCPUs (AMD EPYC, Intel Xeon)."]}